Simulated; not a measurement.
{"formula": "PuAl3", "space_group": "Pm-3m", "property": "magnetic ground state among collinear orders", "method": {"name": "r²SCAN", "program": "dft", "known_error": "On compounds of Ce, Yb and the actinides in our tests, it told rightly whether a magnet has a net moment or is an antiferromagnet in 29 of 41, and gave moments to 30 of 43 that have no magnetic order."}, "notes": ["The moments are spins alone, and a site's is that within a sphere whose radius is about 0.4 of its atom's shortest bond.", "The values with spin–orbit coupling rest on a further run, with no atom moved and the spins started along c. All the others leave it out. A small change in an actinide's spin doesn't show that the coupling matters little.", "A real form can lie above another if it is made at high pressure or temperature. DFT can also misrank two forms, as r²SCAN puts rutile above anatase, and hcp Co above bcc.", "A partly filled 5f shell has several states in r²SCAN, and a calculation can end in one that is up to 0.1 eV per atom above the lowest, with another gap and another ranking of the magnetic orders. In our tests, r²SCAN's volumes for metals with moments on plutonium ran from 6% too small to 10% too large.", "The moments on plutonium are the spins alone, without the orbital moment, which opposes the spin and is usually as large or larger. The real moments on plutonium, and their order, may be quite different, and in many such metals they vanish. With five 5f electrons plutonium's real moment is about 1 μB at most, and with six it is zero, so a larger spin here doesn't mean a larger real moment.", "The fillings of the 5f orbitals in these states weren't compared, so some of the difference between them may not be a coupling of the spins.", "DFT can miss strong correlation in the 5f bands of plutonium, so the real states at the Fermi level may be quite different.", "r²SCAN can give a metal moments that are too large, or that the real one lacks, and can choose the wrong order."], "caution": "Some of these results are doubtful; see the notes after them.", "values": {"magnetic_order": "antiferromagnetic", "kind_of_order_is_decided_in_this_method": true, "net_moment_μB_per_formula_unit": 0.0, "site_moments_μB": {"Pu": [4.93, -4.93]}, "with_spin_orbit": {"sizes_of_spin_moments_μB": {"Pu": 4.66}}, "without_it_on_the_same_k_points": {"sizes_of_spin_moments_μB": {"Pu": 4.94}}, "list_of_orders_from_another_structure_or_filling": [{"order": "the ground state's order (spins opposed in 2/3 of the Pu–Pu pairs at 4.27 Å)", "energy_meV_per_magnetic_atom": -208}, {"order": "spins opposed in all of the Pu–Pu pairs at 4.27 Å", "energy_meV_per_magnetic_atom": -167}, {"order": "spins opposed in 1/3 of the Pu–Pu pairs at 4.27 Å", "energy_meV_per_magnetic_atom": -81}, {"order": "parallel spins", "energy_meV_per_magnetic_atom": 0}]}, "structure": {"cell": {"a": 4.257}, "sites": [["Pu", "1a", 0, 0, 0], ["Al", "3c", 0, 0.5, 0.5]], "relaxed_in": "r²SCAN", "starting_structure": "a calculated one from the Materials Project"}, "ground_state": {"method": "r²SCAN", "program": "dft", "energy_above_hull_meV_per_atom": 19}, "notes_on_the_results": {"notes": ["By their coarse meshes of k-points, the list's energies can be several meV off.", "The runs in the list of orders had another structure, spin state or filling of the orbitals than the ground state, so their energies don't measure the coupling of its spins.", "The crystal lies 19 meV per atom above another structure of this formula, one from the Materials Project in space group R-3m.", "Spins are opposed in 2/3 of the Pu–Pu pairs at 4.26 Å and in 2/3 at 6.02 Å. The spins form alternating (110) layers, 3.0 Å apart.", "This is the lowest state found from four collinear starts. The list's distances and energies, per Pu, are from rougher runs with fewer k-points, on the structure to which parallel spins first relaxed. With the two compared states relaxed and with the full k-points, this state lies 177 meV per Pu below parallel spins.", "Parallel spins gain 45 meV per Pu by a distortion that changes the crystal's symmetry, to which an opposed order led, and the comparison allows for that. Much of that gain may come from another filling of the f orbitals, and not from the atoms' moves.", "In its magnetic order, a distortion strains the crystal by up to 1.1%, which is averaged out in the structure that is given.", "Spin–orbit coupling takes the ground state's density of states at the Fermi level from 0.80 to 0.97 per eV per atom. So large a change may come from a sharp peak, and is then unreliable."]}}